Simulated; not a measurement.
{"formula": "Pd4Au2Sn", "space_group": "P1", "property": "orbital make-up of the electronic states", "method": {"name": "r²SCAN, with Löwdin's projections of the states", "program": "our DFT code", "known_error": "In our tests on 61 crystals, our DFT code and VASP agreed within 0.05 eV on a centre and 1 point on a share nine times in ten, but another choice of orbitals often changes a share by 10 to 60% of itself, and typically moves a centre by 0.1 eV, or by 0.3 for an early metal's d and 0.7 for a metal's p."}, "notes": ["Our DFT code projects the states on free atoms' orbitals, made orthogonal by Löwdin's method, and our own script averages over energy, so counts and shares are approximate.", "A shell's centre is the mean energy of the middle 80% of its filled states, over all its element's atoms, and its marks are the means around their 10% and 90% points. Its count includes its share of the bonds, so a formally empty shell has one too.", "Energies are from the Fermi level, and states are counted down to −12 eV, or −17 for Sn 5s and Sn 5p. A shell may have gaps between its marks, so its centre is a mean and needn't be a level. Weight in a distant band can pull a mark far out, and the centre too.", "Densities of states are of both spins, and are converged to about 5%, except beside narrow peaks and in dips. Those at the Fermi level are averaged over about 0.1 eV, so beside a steep edge they take in its tail.", "The rest of the states lies in shells that aren't named, such as most elements' outer s, or in no orbital, as between the atoms. Most metals' empty p shells aren't projected on, so their neighbours' counts and shares take in part of that weight.", "These states are calculated without spin–orbit coupling, which would split Au 5d and Sn 5p."], "structure": {"cell": {"a": 5.65, "b": 6.503, "c": 7.018, "alpha": 111.77, "beta": 92.68, "gamma": 104.11}, "sites": [["Pd", "1a", 0, 0, 0], ["Pd", "1a", 0.0279, 0.2784, 0.427], ["Pd", "1a", 0.1177, 0.5613, 0.8689], ["Pd", "1a", 0.3891, 0.7082, 0.5833], ["Pd", "1a", 0.5227, 0.2703, 0.4153], ["Pd", "1a", 0.62, 0.5612, 0.861], ["Pd", "1a", 0.6689, 0.8414, 0.2896], ["Pd", "1a", 0.8014, 0.4041, 0.1386], ["Au", "1a", 0.158, 0.8483, 0.2917], ["Au", "1a", 0.2561, 0.1409, 0.7121], ["Au", "1a", 0.7538, 0.1369, 0.7077], ["Au", "1a", 0.8863, 0.6933, 0.5765], ["Sn", "1a", 0.3108, 0.4367, 0.1623], ["Sn", "1a", 0.4972, 0.9635, 0.0017]], "relaxed_in": "r²SCAN", "starting_structure": "a calculated one from the Alexandria database"}, "values": {"filled_shells": {"Pd 4d": {"electrons_per_atom": 9.4, "centre_eV": -2.59, "lower_mark_eV": -4.9, "upper_mark_eV": -0.9}, "Au 5d": {"electrons_per_atom": 9.7, "centre_eV": -4.26, "lower_mark_eV": -5.8, "upper_mark_eV": -1.8}, "Sn 5s": {"electrons_per_atom": 1.4, "centre_eV": -8.01, "lower_mark_eV": -9.9, "upper_mark_eV": -1.6}, "Sn 5p": {"electrons_per_atom": 2.5, "centre_eV": -4.3, "lower_mark_eV": -6.6, "upper_mark_eV": -1.1}}, "states_at_the_fermi_level_per_eV_per_atom": 0.32, "mean_states_per_eV_per_atom_in_ranges_from_the_fermi_level": {"−1.5 to 0 eV": 1.12, "−0.3 to 0 eV": 0.35, "0 to 0.3 eV": 0.32, "0 to 1.5 eV": 0.32}, "shares_at_the_fermi_level_percent": {"Pd 4d": 49, "Sn 5p": 14, "Au 5d": 9, "Sn 5s": 4, "the rest": 23}, "states_at_the_fermi_level_per_eV_per_atom_of_its_element": {"Pd 4d": 0.27, "Au 5d": 0.1, "Sn 5s": 0.096, "Sn 5p": 0.31}}, "ground_state": {"method": "r²SCAN", "program": "our DFT code", "energy_above_hull_meV_per_atom": 47, "magnetic_order": "none"}, "notes_on_the_results": {"notes": ["Within 1.5 eV of the Fermi level the density of states, per eV and atom and averaged over about 0.1 eV, is highest (1.76) at −1.30 eV. Within 1.5 eV of the Fermi level it is lowest (0.29) at +1.30 eV."]}, "run_times": {"this_property": ["Our DFT code, r²SCAN single point with density of states (14 atoms, 252 k-points, 1,440-point k-mesh for the density of states): 8.5 min on 16 vCPUs (Intel Xeon)."]}}